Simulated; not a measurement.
{"formula": "Sr3Ca3As4P2", "space_group": "P-62m", "property": "Seebeck coefficient against doping and temperature", "of": {"carriers": "electrons"}, "method": {"name": "Boltzmann equation at a constant relaxation time, on r²SCAN's bands with spin–orbit coupling and without rVV10", "program": "The DFT code and BoltzTraP2 26.3.1", "known_error": "In our tests on 18 doped crystals with gaps under 1 eV in r²SCAN, it missed 76 measured coefficients by 24 μV/K in the median, and nine in ten by under 100."}, "notes": ["BoltzTraP2 interpolated the bands from 217 k-points that symmetry leaves distinct, and misses further points near the edges by about 1 meV.", "The undoped values hang on the gap, and the coefficient above all on the assumption that electrons and holes have the same relaxation time. At 300 K they hold only for a perfect crystal, since a real one's defects can outnumber so few carriers.", "Each mass is that of one parabolic band with as many electrons and the same conductivity or Seebeck coefficient. Those are of the electrons alone, and count the undoped crystal's own among them.", "While one sign of carrier conducts, the coefficient depends on how the relaxation time changes with energy, and not on its length. The second set of values has scattering in proportion to the density of states, which in doped crystals missed measurements by more, nearly always falling short, and sometimes had the wrong sign.", "Doping only moves the Fermi level in the static crystal's bands, which is crude at 10²¹ per cm³. Phonon drag and polarons are left out, and whether the crystal can be so doped or so heated isn't calculated."], "caution": "Some of these results are doubtful; see the notes after them.", "structure": {"cell": {"a": 7.951, "c": 6.034}, "sites": [["Sr", "3f", 0.3527, 0, 0], ["Ca", "3g", 0.6948, 0, 0.5], ["As", "4h", "1/3", "2/3", 0.2945], ["P", "2e", 0, 0, 0.1931]], "relaxed_in": "r²SCAN+rVV10", "starting_structure": "a calculated one from the Open Quantum Materials Database"}, "values": {"net_doping_per_cm3": [1e+18, 1e+19, 1e+20, 1e+21], "seebeck_coefficient_microvolt_per_K": {"300 K": [-432, -242, -97, -48], "600 K": [-319, -344, -180, -83], "900 K": [-195, -287, -242, -110]}, "seebeck_coefficient_with_scattering_by_density_of_states_microvolt_per_K": {"300 K": [-367, -180, -46, 6], "600 K": [-245, -262, -100, -23], "900 K": [-129, -199, -147, -44]}, "seebeck_coefficient_by_axis_microvolt_per_K": {"a": {"300 K": [-414, -224, -76, -10], "600 K": [129, -266, -130, -36], "900 K": [244, 116, -160, -86]}, "c": {"300 K": [-434, -244, -99, -49], "600 K": [-402, -351, -183, -84], "900 K": [-301, -342, -247, -111]}}, "conductivity_over_relaxation_time_1e18_per_ohm_m_s": {"300 K": [0.11, 1.1, 10, 74], "600 K": [0.23, 1.0, 9.6, 72], "900 K": [1.1, 1.5, 8.8, 69]}, "conductivity_over_relaxation_time_by_axis_1e18_per_ohm_m_s": {"a": {"300 K": [0.016, 0.16, 1.2, 2.3], "600 K": [0.054, 0.13, 0.95, 2.6], "900 K": [0.33, 0.28, 0.73, 2.8]}, "c": {"300 K": [0.31, 3.0, 29, 220], "600 K": [0.58, 2.9, 27, 210], "900 K": [2.8, 4.1, 25, 200]}}, "undoped_seebeck_coefficient_microvolt_per_K": {"300 K": -309, "600 K": -211, "900 K": -179}, "undoped_seebeck_coefficient_with_scattering_by_density_of_states_microvolt_per_K": {"300 K": -252, "600 K": -151, "900 K": -117}, "undoped_seebeck_coefficient_by_axis_microvolt_per_K": {"a": {"300 K": 337, "600 K": 264, "900 K": 255}, "c": {"300 K": -508, "600 K": -343, "900 K": -292}}, "undoped_conductivity_over_relaxation_time_1e18_per_ohm_m_s": {"300 K": 0.0022, "600 K": 0.19, "900 K": 1.1}, "undoped_conductivity_over_relaxation_time_by_axis_1e18_per_ohm_m_s": {"a": {"300 K": 0.00077, "600 K": 0.061, "900 K": 0.35}, "c": {"300 K": 0.0051, "600 K": 0.44, "900 K": 2.7}}, "undoped_carriers_of_each_sign_per_cm3": {"300 K": 1.3e+16, "600 K": 1.3e+18, "900 K": 8.5e+18}, "fermi_level_above_the_conduction_band_bottom_eV": {"300 K": [-0.06, 0.0, 0.11, 0.35], "600 K": [-0.16, -0.07, 0.08, 0.33], "900 K": [-0.18, -0.14, 0.03, 0.31]}, "conductivity_mass_in_electron_masses": {"300 K": [0.25, 0.25, 0.27, 0.38], "600 K": [0.27, 0.28, 0.29, 0.39], "900 K": [0.31, 0.31, 0.32, 0.41]}, "seebeck_mass_in_electron_masses": {"300 K": [0.62, 0.63, 0.75, 1.6], "600 K": [0.76, 0.77, 0.87, 1.4], "900 K": [0.94, 0.94, 1.0, 1.4]}, "highest_power_factor_over_relaxation_time_1e10_W_per_m_K2_s": {"300 K": 17, "600 K": 49, "900 K": 85}, "doping_at_that_power_factor_per_cm3": {"300 K": 1e+21, "600 K": 1e+21, "900 K": 9e+20}, "seebeck_coefficient_at_that_power_factor_microvolt_per_K": {"300 K": -48, "600 K": -83, "900 K": -118}, "with_a_coefficient_of_at_least_100_microvolt_per_K": {"highest_power_factor_over_relaxation_time_1e10_W_per_m_K2_s": {"300 K": 9.7, "600 K": 46}, "doping_at_that_power_factor_per_cm3": {"300 K": 9e+19, "600 K": 6e+20}, "seebeck_coefficient_at_that_power_factor_microvolt_per_K": {"300 K": -100, "600 K": -100}}, "gap_of_these_bands_eV": 0.35}, "ground_state": {"method": "r²SCAN+rVV10", "program": "dft", "energy_above_hull_meV_per_atom": 18, "magnetic_order": "none"}, "notes_on_the_results": {"notes": ["The undoped crystal's own electrons and holes change the coefficient by 10 μV/K or more up to 10¹⁸ per cm³ at 600 K and up to 10¹⁹ at 900 K, and the second set's often at heavier doping and lower temperature too. Those values hang on the gap, and on giving electrons and holes the same relaxation time. r²SCAN usually makes a gap too narrow. HSE06 gives these bands a gap of 0.65 eV.", "The bands have a gap of 0.35 eV, against a gap of 0.41 eV without spin–orbit coupling.", "Within 0.3 eV of their bottom, the conduction bands have minima at A (one valley). Valleys with a barrier of under 15 meV between them count as one.", "The values without an axis are for grains of all orientations side by side. It can conduct under 5% as well in the plane of a and b as it does at best, so the coefficient there is of little use, and a few carriers of the other sign can set it.", "The highest power factor is sought among the dopings of 10¹⁷ to 10²¹ per cm³ that give the coefficient the carriers' own sign, and leave the Fermi level within 0.5 eV of the gap. At 300 and 600 K it is still rising at one of those limits. At 300 and 600 K its coefficient is under 100 μV/K in size, so the carriers' own conduction of heat would leave a poor thermoelectric.", "The remaining notes are on the crystal's structure and ground state.", "In r²SCAN+rVV10, a gap as narrow as this crystal's is often half the real one, or less."]}, "run_times": {"this_property": ["r²SCAN single point, 2 runs (12 atoms): 14 s (36 k-points) and 18 s (150 k-points) on 4 vCPUs (AMD EPYC).", "r²SCAN single point with band energies (12 atoms, 80 k-points, bands at 64 k-points): 14 s on 16 vCPUs (AMD EPYC).", "r²SCAN single point with band energies (12 atoms, 80 k-points, bands at 6 k-points): 15 s on 4 vCPUs (AMD EPYC).", "r²SCAN+SOC single point with band energies, 4 runs (12 atoms, 80 k-points): from 28 s (bands at 20 k-points) to 78 s (bands at 77 k-points) on 16 vCPUs, summing to 3.2 min.", "BoltzTraP2, band interpolation and Boltzmann transport (12 atoms, 18 bands, 217 irreducible k-points): 11 s on 4 vCPUs (AMD EPYC).", "BoltzTraP2, band interpolation and search for valleys (12 atoms, 18 bands, 217 irreducible k-points): 8 s on 4 vCPUs (AMD EPYC).", "Together these used 60 vCPU-minutes."]}}